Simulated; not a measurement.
{"formula": "CrP2Se6", "space_group": "R3", "property": "magnetic ground state among collinear orders", "method": {"name": "r²SCAN+rVV10", "program": "dft", "known_error": "On metals of V to Ni other than oxides and halides in our tests, it told rightly whether a magnet has a net moment or is an antiferromagnet in 82 of 96, made strong magnets' net moments 14% too large on average, and gave moments to 13 of 22 that have no magnetic order. Its competing phases and elements may have used one too. Put on one zero, their energies agreed within 0.13 meV per atom in nine of ten, but about one magnetic run in fifty ended in another state."}, "notes": ["The moments are spins alone, and a site's is that within a sphere whose radius is about 0.4 of its atom's shortest bond.", "A label such as Se1 counts that element's sites, in the structure's order.", "The polarisation is averaged over about 0.1 eV.", "Without a U, r²SCAN+rVV10 can turn an insulating sulfide or selenide with moments into a metal, as r²SCAN did GaV₄S₈ in our tests, though most such metals had no gap in HSE06 either.", "r²SCAN+rVV10 can give a metal moments that are too large, or that the real one lacks, and can choose the wrong order."], "caution": "Some of these results are doubtful; see the notes after them.", "structure": {"cell": {"a": 6.158, "c": 19.956}, "sites": [["Cr", "3a", 0, 0, 0], ["P", "3a", 0, 0, 0.2776], ["P", "3a", 0, 0, 0.3872], ["Se", "9b", 0.0027, 0.31, 0.0832], ["Se", "9b", 0.002, 0.6941, 0.916]], "relaxed_in": "r²SCAN+rVV10", "starting_structure": "a calculated one from the Alexandria database"}, "values": {"magnetic_order": "ferromagnetic", "kind_of_order_is_decided_in_this_method": true, "net_moment_μB_per_formula_unit": 2.0, "magnetisation_T": 0.11, "site_moments_μB": {"Cr": 2.73, "Se1": -0.09, "Se2": -0.09}, "spin_polarisation_at_fermi_level_percent": 100, "whole_band_gap_of_the_insulating_spin_eV": 1.93, "list_of_orders": [{"order": "parallel spins", "energy_meV_per_magnetic_atom": 0}, {"order": "spins opposed in none of the Cr–Cr pairs at 6.16 Å and half at 7.54 Å", "energy_meV_per_magnetic_atom": 8.8}, {"order": "spins opposed in none of the Cr–Cr pairs at 6.16 Å and all at 7.54 Å", "energy_meV_per_magnetic_atom": 17.3}, {"order": "spins opposed in 2/3 of the Cr–Cr pairs at 6.16 Å and 1/3 at 7.54 Å", "energy_meV_per_magnetic_atom": 74}]}, "ground_state": {"method": "r²SCAN+rVV10", "program": "dft", "energy_above_hull_meV_per_atom": 22}, "notes_on_the_results": {"notes": ["By their coarse meshes of k-points, the list's energies can be several meV off.", "This is the lowest state found from 12 collinear starts. The list's distances and energies, per Cr, are from rougher runs with fewer k-points, on the structure relaxed from parallel spins. With the two compared states relaxed and with the full k-points, the best other state of short period lies 16.1 meV per Cr higher. An order that turns over less often, as with two layers up and two down, lies closer to parallel spins, at +8.2 meV per Cr with the full k-points, but isn't counted as the best other state. The list leaves out further states, from +80 up.", "It is a half-metal, with its gap in the minority spin."]}}